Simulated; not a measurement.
{"formula": "BaPd5Si3", "space_group": "Cmcm", "property": "band gap", "method": {"name": "HSE06, without phonons or spin–orbit coupling", "program": "dft", "known_error": "In our tests HSE06 closed several narrow gaps, of up to 0.3 eV, and an optical one of 0.75 eV. A zero can also be false where the real crystal has a lower symmetry."}, "values": {"band_gap_eV": 0.0}, "structure": {"cell": {"a": 3.93, "b": 12.706, "c": 12.847}, "sites": [["Ba", "4c", 0, 0.1591, 0.25], ["Pd", "4a", 0, 0, 0], ["Pd", "8f", 0, 0.2024, 0.5681], ["Pd", "8f", 0, 0.4463, 0.1449], ["Si", "4c", 0, 0.8894, 0.25], ["Si", "8f", 0, 0.3838, 0.5313]], "relaxed_in": "r²SCAN", "starting_structure": "a calculated one from the Alexandria database"}, "ground_state": {"method": "r²SCAN", "program": "dft", "energy_above_hull_meV_per_atom": 0, "band_gap_eV": 0.0, "magnetic_order": "none"}, "run_times": {"this_property": ["HSE06 single point with band energies (18 atoms, 81 k-points, bands at 12 k-points): 62 s on 16 vCPUs (AMD EPYC)."]}}